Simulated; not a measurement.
{"formula": "Y2Co2SiC", "space_group": "Immm", "property": "magnetic ground state among collinear orders", "method": {"name": "r²SCAN", "program": "dft", "known_error": "On metals of V to Ni other than oxides and halides in our tests, it told rightly whether a magnet has a net moment or is an antiferromagnet in 82 of 96, made strong magnets' net moments 14% too large on average, and gave moments to 13 of 22 that have no magnetic order. Its competing phases and elements may have used any of our builds. Put on one zero, their energies agreed within 0.13 meV per atom in nine of ten, but about one magnetic run in fifty ended in another state."}, "notes": ["The moments are spins alone, and a site's is that within a sphere whose radius is about 0.4 of its atom's shortest bond.", "Plain r²SCAN's moments in the antiferromagnetic metals that we tested were about right where the measured ones are large, but 1 to 2 μB too high where those are about 2 μB or less. Plain r²SCAN also gives moments, small or large, to many metals that have no magnetic order."], "caution": "Some of these results are doubtful; see the notes after them.", "structure": {"cell": {"a": 3.781, "b": 6.089, "c": 8.601}, "sites": [["Y", "4i", 0, 0, 0.3074], ["Co", "4g", 0, 0.2085, 0], ["Si", "2b", 0, 0.5, 0.5], ["C", "2d", 0.5, 0, 0.5]], "relaxed_in": "r²SCAN", "starting_structure": "a calculated one, made by putting other elements into a structure from the Materials Project or the Crystallography Open Database and relaxing it with the learned potential PET-OMat"}, "values": {"magnetic_order": "antiferromagnetic", "kind_of_order_is_decided_in_this_method": true, "net_moment_μB_per_formula_unit": 0.0, "site_moments_μB": {"Co": [0.82, -0.82], "C": [0.07, -0.07]}, "list_of_orders": [{"order": "the ground state's order (spins opposed in all of the Co–Co pairs at 2.52 Å, all at 3.81 Å and half at 4.71 Å)", "energy_meV_per_magnetic_atom": -29}, {"order": "spins opposed in none of the Co–Co pairs at 2.52 Å, none at 3.81 Å and all at 4.71 Å (0.4 μB on Co)", "energy_meV_per_magnetic_atom": -2.1}, {"order": "spins opposed in none of the Co–Co pairs at 2.52 Å, all at 3.81 Å and half at 4.71 Å (0.2 μB on Co)", "energy_meV_per_magnetic_atom": -0.6}, {"order": "parallel spins (0.2 μB on Co)", "energy_meV_per_magnetic_atom": 0}]}, "ground_state": {"method": "r²SCAN", "program": "dft", "energy_above_hull_meV_per_atom": 0}, "notes_on_the_results": {"notes": ["By their coarse meshes of k-points, the list's energies can be several meV off.", "Spins are opposed in all of the Co–Co pairs at 2.54 Å and in none at 3.55 Å. The spins form (110) layers 1.3 to 1.9 Å apart, two up and two down.", "This is the lowest state found from 12 collinear starts. The list's distances and energies, per Co, are from rougher runs with fewer k-points, on the structure relaxed from parallel spins. With the two compared states relaxed and with the full k-points, this state lies 34 meV per Co below parallel spins. The list leaves out the state without moments, which lies at +0.7."]}}